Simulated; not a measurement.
{"formula": "Fr2KCu2Cl6", "space_group": "C2/m", "property": "orbital make-up of the electronic states", "method": {"name": "r²SCAN+rVV10, with Löwdin's projections of the states", "program": "our DFT code", "known_error": "In our tests on 61 crystals, our DFT code and VASP agreed within 0.05 eV on a centre and 1 point on a share nine times in ten, but another choice of orbitals often changes a share by 10 to 60% of itself, and typically moves a centre by 0.1 eV, or by 0.3 for an early metal's d and 0.7 for a metal's p."}, "notes": ["Our DFT code projects the states on free atoms' orbitals, made orthogonal by Löwdin's method, and our own script averages over energy, so counts and shares are approximate.", "A shell's centre is the mean energy of the middle 80% of its filled states, over all its element's atoms, and its marks are the means around their 10% and 90% points. Its count includes its share of the bonds, so a formally empty shell has one too.", "Energies are from the Fermi level, and states are counted down to −12 eV, or −17 for K 3p and Cl 3p. A shell may have gaps between its marks, so its centre is a mean and needn't be a level. Weight in a distant band can pull a mark far out, and the centre too.", "Densities of states are of both spins, and are converged to about 5%, except beside narrow peaks and in dips. Those at the Fermi level are averaged over about 0.1 eV, so beside a steep edge they take in its tail.", "The empty d shells of Fr and K aren't projected on, though those of Ca, Sr and Ba are. So the other atoms' figures take in part of that weight, and can read up to about a fifth higher than they would beside one of those three.", "The rest of the states lies in shells that aren't named, such as most elements' outer s, or in no orbital, as between the atoms. Most metals' empty p shells aren't projected on, so their neighbours' counts and shares take in part of that weight.", "The values leave out spin–orbit coupling.", "The remaining notes are on the crystal's structure and ground state.", "Nearly all the compounds of Fr from which the hull is built are copies of like elements' compounds, so a missing competing phase is likelier than usual.", "r²SCAN binds monovalent Cu in halides too weakly against divalent Cu and the metal, by 0.3 to 0.5 eV for each Cu atom in our tests against measurement. So it makes the real CuCl, CuBr and CuI unstable, and halides with less Cu too stable.", "Without a U, r²SCAN+rVV10 can turn an insulating oxide or halide with moments into a metal.", "r²SCAN+rVV10 can give a metal moments that are too large, or that the real one lacks, and can choose the wrong order."], "caution": "The crystal's structure or ground state is in some doubt; see the notes after the results.", "values": {"filled_shells": {"K 3p": {"electrons_per_atom": 6.0, "centre_eV": -12.67, "lower_mark_eV": -12.7, "upper_mark_eV": -12.6}, "Cu 3d": {"electrons_per_atom": 9.5, "centre_eV": -1.85, "lower_mark_eV": -3.8, "upper_mark_eV": -0.7}, "Cl 3p": {"electrons_per_atom": 5.7, "centre_eV": -2.85, "lower_mark_eV": -4.4, "upper_mark_eV": -1.1}}, "states_at_the_fermi_level_per_eV_per_atom": 0.67, "mean_states_per_eV_per_atom_in_ranges_from_the_fermi_level": {"−1.5 to 0 eV": 1.03, "−0.3 to 0 eV": 0.3, "0 to 0.3 eV": 0.31, "0 to 1.5 eV": 0.061}, "shares_at_the_fermi_level_percent": {"Cu 3d": 64, "Cl 3p": 33, "the rest": 3}, "states_at_the_fermi_level_per_eV_per_atom_of_its_element": {"Cu 3d": 2.36, "Cl 3p": 0.41}}, "structure": {"cell": {"a": 13.26, "b": 7.385, "c": 8.044, "beta": 117.91}, "sites": [["Fr", "4i", 0.2239, 0, 0.7121], ["K", "2a", 0, 0, 0], ["Cu", "4i", 0.4424, 0, 0.302], ["Cl", "4i", 0.2579, 0, 0.1975], ["Cl", "8j", 0.0428, 0.26, 0.3134]], "relaxed_in": "r²SCAN+rVV10", "starting_structure": "a guess, made by putting other elements into another crystal's structure, with its cell estimated from like compounds, by learned potentials and a fit to DFT's volumes"}, "ground_state": {"method": "r²SCAN+rVV10", "program": "our DFT code", "energy_above_hull_meV_per_atom": 40, "magnetic_order": "ferromagnetic", "kind_of_order_is_decided_in_this_method": false}, "notes_on_the_results": {"notes": ["Within 1.5 eV of the Fermi level the density of states, per eV and atom and averaged over about 0.1 eV, is highest (2.57) at −1.15 eV. It stays above half of that from −1.43 to −1.02 eV. Within 1.5 eV of the Fermi level it is lowest (0.000) at the upper end of that range.", "The remaining notes are on the crystal's structure and ground state.", "The crystal's relaxation moved far from the starting structure.", "The magnetic order is undecided, since the lowest states are too close to rank with confidence.", "The ground state's Fermi level lies about 0.2 eV above a gap of about 0.5 eV, with 1 electron between them for every 11 atoms, and about 0.2 eV below a gap of about 3.2 eV, with 1 hole between them for every 11 atoms."]}, "run_times": {"this_property": ["Our DFT code, r²SCAN+rVV10 single point with density of states (11 atoms, 180 k-points, 1,210-point k-mesh for the density of states, spin-polarised): 5.2 min on 16 vCPUs (Intel Xeon)."]}}